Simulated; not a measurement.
{"material": "amorphous Ge₁₄As₈Se₇₈", "family": "selector and phase-change alloys", "design": {"base": "Se", "second": "Ge", "second_percent": 14, "third": "As", "third_percent": 8, "fourth": null, "fourth_percent": 0}, "nominal_atomic_percent": {"As": 8.0, "Ge": 14.0, "Se": 78.0}, "method": "One cell of this glass, which learned potentials quenched from the melt and DFT then relaxed. One cell's values scatter about the glass's. The melts were cooled under a load, which was chosen to bring six trial glasses near their measured densities. So fast a quench leaves more disorder than a real glass has, and the composition may really crystallise or unmix. VASP then calculated the cells in r²SCAN+rVV10 at one k-point, without spin. A cell counts as relaxed if no force is over 0.15 eV/Å. A learned potential proposes how the ions follow a strain or a field, and directions in which it slides are pinned. That can leave one cell's modulus a fifth too high. The moduli are Voigt's averages, an upper bound. Neighbours are counted within 0.4 Å of the sum of their covalent radii but not across four-membered rings, and their means are over the atoms. The mean bond length averages each kind of bond's median. The formation energy is from the elements' crystals and molecules, whose runs had their own cutoff and k-meshes, with no correction. The electrons' responses are plain r²SCAN's. The spectrum is of independent electrons on a finer mesh, with the empty bands raised by HSE06's shift. Tauc's line is fitted where α is 100,000 to 400,000 per cm. The index is at 1550 nm, from that spectrum alone. The index leaves out the defects' absorption, below the Tauc gap or under 0.25 eV in r²SCAN. A nearly gapless cell's index can be a fifth from the others'.", "check_against_measurements": {"summary": "Against measurements on chalcogenide films and glasses, this method's mean error, and its root-mean-square error in a change, were: density 3% low and 4% (32 cases, and 1 with no value); Young's modulus 14% low and 20% (32 cases); index 7% high and 11% (18 cases); dielectric constant κ 4% high and 24% (8 cases, and 2 with no value); Tauc gap 22% low and 29% (27 cases). Over amorphous materials of all sorts, they were 1% high and 2% for 50 bond lengths, and 1% high and 13% for 53 coordination numbers. Between like materials the Tauc gap did no better than predicting no change. There were too few cases to judge dielectric constant κ. No formation energy or thermal conductivity was compared.", "properties": {"density": {"bar": "met", "least_change_taken_as_resolved": "10%"}, "Young's modulus": {"bar": "missed, with an error in a change of 20%, against a bar of 13% and 44% for predicting no change", "least_change_taken_as_resolved": "22%"}, "refractive index": {"bar": "missed, with an error in a change of 11%, against a bar of 3.5% and 22% for predicting no change", "least_change_taken_as_resolved": "13%"}, "mean bond length": {"bar": "missed, with an error in a change of 2.7% among films, against a bar of 2% and 22% for predicting no change", "least_change_taken_as_resolved": "4%"}, "mean coordination number": {"bar": "missed, with an error in a change of 13% (15% among films), against a bar of 10% and 69% for predicting no change", "least_change_taken_as_resolved": "17%"}}, "failed": {"Tauc gap, between like materials": "an error in a change of 29%, against a bar of 9% and 24% for predicting no change"}}, "atoms_in_the_cell": {"As": 8, "Ge": 14, "Se": 78}, "density_g_per_cm3": 4.108, "youngs_modulus_gpa": 9.78, "mean_coordination": 2.36, "mean_bond_length_angstrom": 2.377, "formation_energy_ev_per_atom": -0.071, "static_dielectric_constant": 7.043, "refractive_index": 2.447, "tauc_gap_ev": 1.777, "bulk_modulus_gpa": 9.597, "shear_modulus_gpa": 3.676, "electronic_dielectric_constant": 5.893, "hse06_gap_between_levels_at_gamma_ev": 1.907, "failures": [], "structure_from_the_learned_potential": {"cubic_cell_side_angstrom": 14.661, "positions_angstrom": {"As": [[5.255, 13.489, 9.622], [5.141, 12.271, 4.504], [7.44, 5.403, 3.482], [11.325, 3.732, 8.014], [12.688, 10.624, 5.443], [0.315, 13.9, 11.074], [13.742, 11.206, 8.856], [3.578, 9.516, 6.324]], "Ge": [[9.245, 11.58, 0.526], [12.754, 4.09, 3.657], [7.983, 5.278, 11.885], [9.745, 3.252, 4.872], [1.866, 5.248, 7.605], [12.357, 12.973, 0.016], [6.434, 8.709, 4.629], [10.815, 9.559, 8.21], [14.083, 4.32, 10.08], [9.436, 6.924, 14.419], [1.023, 4.611, 4.203], [1.484, 4.897, 12.716], [6.276, 8.185, 13.024], [2.661, 7.803, 14.063]], "Se": [[10.92, 5.28, 4.516], [8.061, 3.803, 13.8], [2.578, 3.268, 2.993], [6.18, 1.584, 2.283], [11.579, 0.078, 11.657], [3.516, 1.111, 11.916], [11.119, 8.333, 0.685], [5.67, 12.695, 1.076], [4.844, 7.833, 3.073], [4.798, 3.964, 9.239], [10.86, 11.609, 13.46], [14.486, 6.05, 8.495], [2.105, 2.876, 7.258], [1.691, 12.801, 4.721], [0.853, 9.269, 4.187], [0.775, 8.694, 0.582], [4.301, 11.774, 6.715], [12.097, 2.171, 2.398], [1.981, 7.076, 11.931], [0.636, 11.552, 10.645], [12.281, 0.566, 13.794], [5.779, 6.219, 11.801], [14.641, 12.226, 14.389], [10.372, 11.069, 4.958], [9.765, 2.044, 2.831], [7.537, 3.864, 5.37], [7.391, 9.004, 9.468], [8.065, 4.144, 9.807], [4.128, 11.784, 10.945], [9.901, 11.54, 7.199], [9.771, 9.705, 1.987], [4.957, 1.034, 4.214], [2.066, 6.309, 5.482], [5.115, 5.716, 4.043], [14.562, 13.917, 3.694], [9.832, 4.681, 0.401], [12.817, 5.326, 11.85], [3.729, 6.044, 8.878], [9.287, 7.817, 8.756], [14.016, 4.68, 13.763], [11.706, 13.106, 2.316], [1.687, 0.203, 9.363], [12.955, 13.464, 8.4], [4.377, 9.413, 13.861], [1.923, 14.293, 12.871], [12.316, 8.566, 6.664], [1.435, 3.421, 10.888], [0.372, 14.047, 7.533], [6.362, 14.185, 5.323], [9.196, 0.345, 11.963], [8.399, 7.424, 4.44], [7.125, 10.916, 4.161], [13.321, 9.554, 3.387], [14.224, 5.604, 2.598], [9.436, 13.516, 1.872], [7.552, 12.705, 9.601], [7.535, 9.775, 11.694], [10.701, 1.9, 6.554], [11.906, 10.352, 10.166], [9.693, 6.887, 12.072], [13.162, 2.471, 8.921], [3.183, 5.964, 0.839], [3.312, 4.157, 13.992], [2.089, 11.024, 3.245], [5.594, 8.313, 6.796], [7.303, 7.68, 0.436], [8.65, 0.139, 9.722], [0.978, 0.057, 1.742], [7.133, 11.855, 14.078], [5.521, 14.582, 11.779], [4.207, 9.662, 10.01], [2.478, 9.235, 8.455], [5.158, 0.288, 0.619], [10.18, 3.124, 10.047], [14.555, 10.041, 13.529], [0.803, 2.358, 1.684], [4.446, 3.016, 7.13], [14.153, 3.279, 5.395]]}}, "structure_relaxed_by_dft": {"cubic_cell_side_angstrom": 14.649, "positions_angstrom": {"As": [[5.257, 13.49, 9.626], [5.171, 12.297, 4.516], [7.436, 5.404, 3.517], [11.348, 3.72, 8.056], [12.662, 10.584, 5.448], [0.274, 13.847, 11.186], [13.617, 11.195, 8.885], [3.567, 9.546, 6.325]], "Ge": [[9.278, 11.562, 0.538], [12.715, 4.101, 3.633], [7.973, 5.29, 11.818], [9.724, 3.242, 4.901], [1.884, 5.195, 7.543], [12.34, 13.008, 0.039], [6.445, 8.724, 4.664], [10.757, 9.439, 8.175], [14.139, 4.303, 10.042], [9.467, 6.945, 14.35], [1.017, 4.611, 4.174], [1.492, 4.926, 12.73], [6.286, 8.174, 13.016], [2.682, 7.828, 14.068]], "Se": [[10.897, 5.278, 4.548], [8.026, 3.88, 13.784], [2.57, 3.257, 2.954], [6.157, 1.553, 2.238], [11.603, 0.013, 11.627], [3.507, 1.1, 11.939], [11.17, 8.352, 0.61], [5.688, 12.601, 1.085], [4.862, 7.847, 3.095], [4.77, 3.893, 9.218], [10.872, 11.634, 13.433], [14.484, 6.012, 8.418], [2.128, 2.83, 7.158], [1.702, 12.927, 4.668], [0.861, 9.323, 4.195], [0.79, 8.689, 0.628], [4.324, 11.801, 6.726], [12.07, 2.101, 2.482], [1.974, 7.112, 11.941], [0.535, 11.509, 10.697], [12.273, 0.586, 13.764], [5.764, 6.245, 11.738], [14.632, 12.234, 14.463], [10.354, 11.063, 4.952], [9.735, 2.054, 2.853], [7.509, 3.85, 5.396], [7.391, 9.015, 9.462], [8.061, 4.051, 9.78], [4.165, 11.78, 10.962], [9.891, 11.461, 7.211], [9.803, 9.666, 1.958], [4.953, 1.061, 4.194], [2.054, 6.324, 5.442], [5.108, 5.739, 4.08], [14.507, 13.998, 3.689], [9.887, 4.695, 0.315], [12.897, 5.419, 11.763], [3.752, 5.98, 8.818], [9.212, 7.71, 8.691], [13.971, 4.669, 13.701], [11.682, 13.086, 2.351], [1.547, 0.288, 9.436], [12.885, 13.46, 8.335], [4.41, 9.435, 13.863], [1.943, 14.26, 12.928], [12.261, 8.479, 6.629], [1.498, 3.446, 10.889], [0.435, 13.845, 7.635], [6.37, 14.216, 5.323], [9.231, 0.33, 11.933], [8.404, 7.426, 4.482], [7.159, 10.922, 4.17], [13.311, 9.563, 3.374], [14.207, 5.608, 2.555], [9.406, 13.491, 1.898], [7.56, 12.696, 9.549], [7.541, 9.769, 11.689], [10.672, 1.899, 6.595], [11.781, 10.256, 10.164], [9.664, 6.921, 11.984], [13.206, 2.437, 8.905], [3.181, 5.989, 0.869], [3.32, 4.184, 14.018], [2.056, 11.098, 3.235], [5.585, 8.343, 6.823], [7.332, 7.65, 0.432], [8.641, 0.143, 9.688], [0.844, 0.096, 1.679], [7.161, 11.814, 14.058], [5.517, 14.559, 11.791], [4.212, 9.668, 9.983], [2.462, 9.274, 8.436], [5.134, 0.185, 0.625], [10.202, 3.083, 10.08], [14.52, 10.041, 13.59], [0.786, 2.419, 1.626], [4.495, 2.977, 7.094], [14.133, 3.268, 5.355]]}}, "run_times": ["melt and quench on a learned NEP in LAMMPS, and an anneal on PET-MAD-S 1.6, 6 runs (100 atoms): 648 to 734 s each on 4 vCPUs (Intel Xeon).", "r²SCAN+rVV10 relaxation in VASP, 6 runs (100 atoms): 418 to 1,949 s each on 16 vCPUs (AMD EPYC, Intel Xeon).", "r²SCAN response to a field in VASP, 4 runs (100 atoms): 1,123 to 1,448 s each on 16 vCPUs (AMD EPYC, Intel Xeon).", "r²SCAN+rVV10 force constants in VASP, 4 runs (100 atoms): 442 to 769 s each on 16 vCPUs (AMD EPYC).", "r²SCAN+rVV10 elastic constants in VASP, 6 runs (100 atoms): 684 to 1,363 s each on 16 vCPUs (AMD EPYC, Intel Xeon).", "HSE06 levels in VASP, 4 runs (100 atoms): 166 to 233 s each on 16 vCPUs (AMD EPYC, Intel Xeon).", "r²SCAN optical spectrum in VASP, 4 runs (100 atoms): 495 to 714 s each on 16 vCPUs (AMD EPYC, Intel Xeon)."]}